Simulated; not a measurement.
{"formula": "Ag3Au7Sn2", "space_group": "P2/m", "property": "Mössbauer parameters", "of": {"nucleus": "197Au"}, "method": {"name": "r²SCAN", "program": "dft", "known_error": "Those of linear gold(I) were 11 to 38% too small, and those of square-planar gold(III) up to 1.9 mm/s off, most of all where the measured one is near zero."}, "notes": ["Spin–orbit coupling is left out, which can move the gradients at and beside Au and Sn. In our tests it moved some heavy elements' by next to nothing, and Bi's in Bi₂Se₃ by over half.", "Where the asymmetry is near 1, the signs and Vzz's axis say little."], "caution": "Some of these results are doubtful; see the notes after them.", "structure": {"cell": {"a": 3.979, "b": 4.118, "c": 14.637, "beta": 97.67}, "sites": [["Ag", "1a", 0, 0, 0], ["Ag", "2n", 0.2144, 0.5, 0.4281], ["Au", "1e", 0.5, 0.5, 0], ["Au", "2m", 0.2883, 0, 0.576], ["Au", "2m", 0.4293, 0, 0.8564], ["Au", "2n", 0.0752, 0.5, 0.1539], ["Sn", "2m", 0.1421, 0, 0.2858]], "relaxed_in": "r²SCAN", "starting_structure": "a calculated one from the Alexandria database"}, "values": {"sites": {"Au1": {"isomer_shift_mm_per_s": null, "quadrupole_splitting_mm_per_s": 0.49, "Vzz_1e21_V_per_m2": 4.59, "asymmetry": 0.07, "Vzz_axis": "along a"}, "Au2": {"isomer_shift_mm_per_s": null, "quadrupole_splitting_mm_per_s": -0.09}, "Au3": {"isomer_shift_mm_per_s": null, "quadrupole_splitting_mm_per_s": -0.71, "Vzz_1e21_V_per_m2": -6.0, "asymmetry": 0.85, "Vzz_axis": "along b"}, "Au4": {"isomer_shift_mm_per_s": null, "quadrupole_splitting_mm_per_s": 0.56, "Vzz_1e21_V_per_m2": 5.07, "asymmetry": 0.5, "Vzz_axis": "at 47° to its shortest bond (to Sn)"}}}, "ground_state": {"method": "r²SCAN", "program": "dft", "energy_above_hull_meV_per_atom": 79, "magnetic_order": "none"}, "notes_on_the_results": {"notes": ["The parameters are for atoms at rest. Velocities are for the γ ray of 77.3 keV. The splitting has the sign of eQVzz, for the ground level's tabulated quadrupole moment Q of +547 mb (Stone, IAEA, INDC(NDS)-0833, 2021). A site's number counts its element's sites in the structure's order.", "At Au1 the isomer shift comes out as −0.17 mm/s.", "At Au1, a coarser mesh of k-points changes the quadrupole splitting by 0.05 mm/s.", "At Au2 the isomer shift comes out as +2.24 mm/s.", "At Au2, a coarser mesh of k-points changes the quadrupole splitting by 0.04 mm/s.", "So its gradient, in 10²¹ V/m², isn't given as a value: Vzz = −0.87 at 36° to its shortest bond (to Sn) and η = 0.06.", "At Au3 the isomer shift comes out as +1.03 mm/s.", "At Au3, a coarser mesh of k-points changes the quadrupole splitting by 0.06 mm/s.", "At Au4 the isomer shift comes out as +0.95 mm/s.", "At Au4, a coarser mesh of k-points changes the quadrupole splitting by 0.07 mm/s.", "By Löwdin's projections in the DFT code, Au1's d orbitals hold 9.81 electrons, and dxy + dx²−y² − (dxz + dyz)/2 − dz² is −0.01, with z along the axis of Vzz; Au3's d orbitals hold 9.73 electrons, and dxy + dx²−y² − (dxz + dyz)/2 − dz² is −0.03, with z along the axis of Vzz; Au4's d orbitals hold 9.73 electrons, and dxy + dx²−y² − (dxz + dyz)/2 − dz² is +0.01, with z along the axis of Vzz. These counts move charge from anions to cations, so they compare only between sites with like neighbours, and to about 0.03 electron. A positive imbalance makes Vzz more positive, but uneven p orbitals, which aren't counted, often outweigh it.", "The isomer shift is against a source in Pt, from the density at the nucleus by a straight line that is fitted to the measured shifts of 12 sites. It misses those by nearly a fifth of their range, so the shift isn't given as a value.", "The remaining notes are on the crystal's structure and ground state.", "The crystal's structure is within 0.1 Å of space group Cmmm."]}, "run_times": {"this_property": ["r²SCAN single point with electric field gradients (12 atoms, 832 k-points): 33 s on 16 vCPUs (Intel Xeon).", "r²SCAN single point with electric field gradients on a coarser k-mesh as a check (12 atoms, 396 k-points): 2.1 min on 4 vCPUs (Intel Xeon).", "r²SCAN single point (12 atoms, 396 k-points): 40 s on 16 vCPUs (Intel Xeon).", "Together these used 28 vCPU-minutes."]}}